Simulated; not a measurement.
{"formula": "SrAu2Bi2", "space_group": "I4/mmm", "property": "electric field gradients and quadrupole couplings", "method": {"name": "r²SCAN+rVV10", "program": "dft", "known_error": "These runs use's own PAW data, which differ from the ground state's."}, "notes": ["Spin–orbit coupling is left out, which can move the gradients at and beside Au and Bi. In our tests it moved some heavy elements' by next to nothing, and Bi's in Bi₂Se₃ by over half."], "caution": "Some of these results are doubtful; see the notes after them.", "values": {"sites": {"Sr": {"Vzz_1e21_V_per_m2": 3.75, "asymmetry": 0.0, "isotope": "87Sr", "quadrupole_coupling_size_MHz": 27.6, "highest_NQR_line_MHz": 4.6}, "Au": {"Vzz_1e21_V_per_m2": -25.1, "asymmetry": 0.0, "isotope": "197Au", "quadrupole_coupling_size_MHz": 332, "highest_NQR_line_MHz": 166}, "Bi": {"Vzz_1e21_V_per_m2": -38.3, "asymmetry": 0.0, "Vzz_axis": "along c", "isotope": "209Bi", "quadrupole_coupling_size_MHz": 391, "highest_NQR_line_MHz": 65.2}}}, "structure": {"cell": {"a": 4.619, "c": 12.942}, "sites": [["Sr", "2a", 0, 0, 0], ["Au", "4e", 0, 0, 0.3986], ["Bi", "4d", 0, 0.5, 0.25]], "relaxed_in": "r²SCAN+rVV10", "starting_structure": "a calculated one from the Alexandria database"}, "ground_state": {"method": "r²SCAN+rVV10", "program": "dft", "energy_above_hull_meV_per_atom": 63, "magnetic_order": "none"}, "notes_on_the_results": {"notes": ["The gradients are for atoms at rest. Vzz is the tensor's principal value of largest size. A coupling is the size of eQVzz/h, for the isotope's tabulated quadrupole moment Q (Stone, IAEA, INDC(NDS)-0833, 2021, and for Bi arXiv:2503.19488).", "By Löwdin's projections in the DFT code, Bi's p orbital along the axis of Vzz holds 1.30 electrons, and the two across it 1.03 each on average. These counts move charge from anions to cations, so they compare only between sites with like neighbours, and to about 0.03 electron. In our tests such counts followed large changes of a gradient, but not always those of about 10%.", "The gradient at Au is less sure than the known error says. Those of linear gold(I) were 11 to 38% too small, and those of square-planar gold(III) up to 1.9 mm/s off, most of all where the measured one is near zero.", "At Sr and Au, a coarser mesh of k-points may change the gradient by up to a quarter, or by 0.04 × 10²¹ V/m² where it is small."]}, "run_times": {"this_property": ["r²SCAN+rVV10 single point with electric field gradients (5 atoms, 3,087 k-points): 53 s on 4 vCPUs (Intel Xeon).", "r²SCAN+rVV10 single point with electric field gradients on a coarser k-mesh as a check (5 atoms, 1,600 k-points): 83 s on 4 vCPUs (Intel Xeon).", "r²SCAN+rVV10 single point (5 atoms, 800 k-points): 18 s on 4 vCPUs (AMD EPYC).", "Together these used 10 vCPU-minutes."]}}